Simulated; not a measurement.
{"formula": "K2HoErTe4", "space_group": "P2/m", "property": "Bader charges", "method": {"name": "r²SCAN+rVV10, with Bader's analysis of the density", "program": "our DFT code", "known_error": "In our tests on ten compounds of lanthanides with 4f in the core, our DFT code's charge on the lanthanide was 0.03 to 0.08 e higher than VASP's, and no other element's differed by more."}, "notes": ["A Bader charge is not an oxidation state: in a salt it's usually smaller, and in an alloy it also counts how the atoms share the space.", "Our own script averages the atoms' charges, and gives any maximum of the density on a bond between two like atoms of a non-metal or metalloid to those atoms.", "The values leave out spin–orbit coupling.", "The remaining notes are on the crystal's structure and ground state.", "Ho and Er are calculated as trivalent, with their 4f electrons held in the core, so those moments and levels are left out. Their PAW files are pslibrary's, regenerated with an added f projector that was set by agreement with VASP.", "The gap in r²SCAN+rVV10 is typically 20 to 30% too narrow, by our tests.", "With spin–orbit coupling a gap in r²SCAN+rVV10 is usually too narrow, so it needn't be nearer the real one than the gap without.", "The ground state's values with spin–orbit coupling are our DFT code's without it, plus the changes that VASP finds in r²SCAN, since our DFT code can't add it with our PAW files that hold 4f electrons in the core."], "caution": "The crystal's structure or ground state is in some doubt; see the notes after the results.", "values": {"mean_charges_e": {"K": 0.79, "Ho": 1.81, "Er": 1.81, "Te": -1.3}, "mean_basin_volumes_Å3": {"K": 22.1, "Ho": 17.4, "Er": 17.1, "Te": 49.0}}, "structure": {"cell": {"a": 7.67, "b": 4.427, "c": 8.491, "beta": 107.54}, "sites": [["K", "1a", 0, 0, 0], ["K", "1e", 0.5, 0.5, 0], ["Ho", "1f", 0, 0.5, 0.5], ["Er", "1g", 0.5, 0, 0.5], ["Te", "2m", 0.2377, 0, 0.7102], ["Te", "2n", 0.2641, 0.5, 0.2902]], "relaxed_in": "r²SCAN+rVV10", "starting_structure": "a calculated one from the Alexandria database"}, "ground_state": {"method": "r²SCAN+rVV10", "program": "our DFT code", "energy_above_hull_meV_per_atom": 0, "magnetic_order_without_4f_moments": "none"}, "notes_on_the_results": {"notes": ["The remaining notes are on the crystal's structure and ground state.", "The ground state's band edges weren't searched for again with spin–orbit coupling, so its gap with that may be too wide."]}, "run_times": {"this_property": ["Our DFT code, r²SCAN+rVV10 single point with Bader charges (8 atoms, 140 k-points): 45 s on 4 vCPUs (Intel Xeon)."]}}